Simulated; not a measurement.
{"material": "RhGe on Ga₂AsSb(001)", "family": "semiconductors under one contact", "design": {"semiconductor": "Ga2AsSb", "face": "(001)", "contact": "RhGe"}, "name": "RhGe on Ga₂AsSb(001)", "semiconductor": "Ga2AsSb", "semiconductor_face": "(001)", "contact": "RhGe", "contact_structure": "MnP type", "contact_space_group": "Pnma", "spin": "none, so any magnetic order is left out", "terminating_element": null, "segregated_element": null, "method": "Periodic cells of alternating semiconductor and contact, each with two interfaces and its own orientation of the contact, which takes the strain. The learned potential PET-MAD chose each cell's endings and arrangement. Our DFT code then relaxed all but the semiconductor's middle in r²SCAN (PAW, 480 eV). A barrier joins r²SCAN's Fermi level to the bulk's HSE06 band edges through the electrostatic potential in that middle, with spin–orbit coupling in the valence edge. It and the interface energy are means of the cell's two interfaces. The interface energy is against the bulk semiconductor and the strained contact, whose strain energy is the learned potential's, at the chemical potentials given, which are in the middle of any range that is left free, and against the pure element for any added atoms. That with no reservoir has each cell at the potentials that favour it least, of those that the two crystals allow with the difference between the two mixed elements held as given. A relaxation has settled once its forces are under 0.12 eV/Å and the next step promises under 0.03 eV, or once they are under 0.35 eV/Å and two steps have gained under 0.03 eV.", "check_against_measurements": {"summary": "The calculated electron barriers were compared with 84 published values, for cleanly laid metals and a few silicides on 16 semiconductors, and their difference between two semiconductors under one contact was 0.42 eV off (root mean square), or 0.38 eV without two partly finished cases. Diamond, SiC, GaN and ZnO were then set aside, as their barriers had been 0.6 to 1.2 eV off in separate checks of changing the contact, and on the other eleven it was 0.30 eV off, against 0.58 eV for predicting none, with barriers that were 0.16 eV too low on average, and nearly 0.4 eV on ZnS, ZnTe and CdTe. The difference between two contacts on one III–V crystal was worse than predicting none, and so was that between two nitrides or other such compounds on Si or Ge. On Ge, counting a later comparison, six of the seven contacts that were calculated under 0.35 eV measure 0.49 to 0.60. The ordered alloys, InAs, GaSb, AlSb, AlP, BP, BAs, BeTe, CdSe, the polar faces of CdS, compound contacts on any of these but Si and Ge, hole barriers, interface energies and the effect of changing the face are unchecked.", "properties": {"electron barrier": {"bar": "missed, with an error in a change of 0.42 eV, against a bar of 0.40 and 1.50 for predicting no change, once two partly finished cases are counted", "least_change_taken_as_resolved": "0.45 eV"}}, "failed": {"a barrier's change between two contacts on one III–V crystal": "an error in a change of 0.22 eV, against a bar of 0.40 and 0.17 for predicting no change", "a barrier's change between two nitrides or other such compounds on Si or Ge": "an error in a change of 0.36 eV, against a bar of 0.40 and 0.26 for predicting no change"}}, "notes": ["arsenic's chemical potential is against its layers as r²SCAN relaxed them, which lie much further apart than in grey arsenic", "every interface is clean and at 0 K; the search lets the outer 3 to 4 Å of each crystal mix, which for a reactive metal can take up most or all of the contact, as that may be only 11 Å thick", "the search is short and can miss the lowest arrangement, and the barriers have no image lowering or band bending", "the k-mesh is shifted to leave out the zone's centre, so states at a band's very edge aren't sampled; a negative barrier means that the Fermi level lies in the band, and its size is rough", "VASP supplied the band edges' small steps from the k-mesh to the true extrema, and the spin–orbit shift", "the two mixed elements' chemical potentials differ as the energies of formation of GaAs and GaSb do, or as nearly as the contact allows", "Ga₂AsSb is an ordered crystal, which stands for the alloy with equal parts", "a parent compound's calculated gap is 0.2 to 0.4 eV too narrow, so this crystal's is probably narrower than the real alloy's"], "caution": "Some of these results are doubtful; see the notes after them.", "electron_barrier_eV": 0.24, "hole_barrier_eV": 0.17, "hse06_band_gap_eV": 0.41, "interface_energy_J_per_m2": 0.68, "interface_energy_with_no_reservoir_J_per_m2": 1.13, "values_are": "means over the cells", "cells_without_a_result": 0, "barrier_standard_error_eV": 0.08, "barrier_standard_error_is": "from the 0.14 eV by which such a contact's cells usually scatter", "chemical_potentials_against_the_elements_eV": {"Ga": -0.2, "As": -0.63, "Sb": -0.2, "Rh": -0.56, "Ge": -0.56}, "cells": [{"contact_face": "(110)", "contact_strains_percent": [2.8, 0.6], "area_angstrom2": 87.2, "formula": "As20Ga46Ge30Rh36Sb20", "electron_barrier_eV": 0.29, "hole_barrier_eV": 0.12, "interface_energy_J_per_m2": 0.66, "k_mesh": [4, 4, 1], "largest_force_eV_per_angstrom": 0.077, "relaxation_settled": true, "thickest_mixed_layer_angstrom": 0.9, "contact_atoms": 66, "contact_atoms_over_3.6_angstrom_from_the_semiconductors": 32, "structure_from_the_learned_potential": {"lattice_angstrom": [[4.176, 8.351, 0.0], [-8.351, 4.176, 0.0], [2.972, -1.515, 36.174]], "species": ["Rh", "Rh", "Rh", "Rh", "Ge", "Ge", "Ge", "Ge", "Rh", "Rh", "Rh", "Rh", "Ge", "Ge", "Ge", "Ga", "Rh", "Rh", "Rh", "Rh", "Ga", "Ga", "Ga", "Ga", "Sb", "Sb", "Sb", "Sb", "Sb", "Ga", "Ga", "Ga", "Ga", "Ga", "As", "As", "As", "As", "As", "Ga", "Ga", "Ga", "Ga", "Ga", "Sb", "Sb", "Sb", "Sb", "Sb", "Ga", "Ga", "Ga", "Ga", "Ga", "As", "As", "As", "As", "As", "Ga", "Ga", "Ga", "Ga", "Ga", "Sb", "Sb", "Sb", "Sb", "Sb", "Ga", "Ga", "Ga", "Ga", "Ga", "As", "As", "As", "As", "As", "Ga", "Ga", "Ga", "Ga", "Ga", "Sb", "Sb", "Sb", "Sb", "Sb", "Ga", "Ga", "Ga", "Ga", "Ga", "As", "As", "As", "As", "As", "Ga", "Ga", "Ga", "Ga", "Ga", "Rh", "Rh", "Rh", "Rh", "Ge", "Ge", "Ge", "Ga", "Rh", "Rh", "Rh", "Rh", "Ge", "Ge", "Ge", "Ge", "Rh", "Rh", "Rh", "Rh", "Ge", "Ge", "Ge", "Ge", "Rh", "Rh", "Rh", "Rh", "Ge", "Ge", "Ge", "Ge", "Rh", "Rh", "Rh", "Rh", "Ge", "Ge", "Ge", "Ge", "Rh", "Rh", "Rh", "Rh", "Ge", "Ge", "Ge", "Ge"], "cartesian_positions_angstrom": [[-2.68, 4.557, -15.285], [-0.618, 8.716, -15.277], [-4.77, 10.818, -15.212], [-6.898, 6.596, -15.107], [-3.132, 8.936, -14.684], [-1.139, 2.612, -14.48], [-1.523, 6.535, -14.384], [-7.81, 4.486, -14.123], [-1.942, 10.987, -13.951], [2.144, 8.75, -13.926], [-4.003, 6.731, -13.886], [0.089, 4.621, -13.829], [2.029, 6.208, -13.31], [-4.076, 4.196, -13.201], [-0.044, 9.641, -13.031], [-6.095, 7.714, -12.903], [-4.168, 9.479, -12.528], [-0.085, 7.195, -12.458], [-6.138, 5.238, -12.305], [-2.282, 2.729, -12.116], [-2.5, 7.758, -11.915], [-1.411, 5.012, -11.748], [-2.355, 11.17, -11.529], [2.113, 8.551, -11.497], [0.12, 1.997, -10.733], [-4.256, 6.141, -10.442], [-4.835, 10.393, -10.188], [-4.176, 2.225, -10.168], [0.502, 6.368, -10.038], [0.087, 3.974, -8.79], [-0.022, 0.105, -8.768], [-4.318, 8.21, -8.7], [-4.127, 4.273, -8.576], [0.029, 8.477, -8.542], [-6.278, 4.18, -7.324], [2.049, 4.112, -7.235], [2.131, 8.418, -7.236], [-2.002, 4.184, -7.33], [-2.154, 8.356, -7.352], [-2.103, 10.442, -5.936], [-6.276, 6.216, -5.89], [2.087, 6.271, -5.913], [-2.075, 2.137, -5.891], [-2.072, 6.277, -5.936], [-4.176, 2.088, -4.326], [-4.176, 6.264, -4.326], [-4.176, 10.439, -4.326], [0.0, 2.088, -4.326], [0.0, 6.264, -4.326], [-4.176, 4.176, -2.748], [-4.176, 8.351, -2.748], [0.0, 0.0, -2.748], [0.0, 4.176, -2.748], [0.0, 8.351, -2.748], [-6.264, 4.176, -1.374], [2.088, 4.176, -1.374], [2.088, 8.351, -1.374], [-2.088, 4.176, -1.374], [-2.088, 8.351, -1.374], [-2.088, 10.439, 0.0], [-6.264, 6.264, 0.0], [2.088, 6.264, 0.0], [-2.088, 2.088, 0.0], [-2.088, 6.264, 0.0], [-4.176, 2.088, 1.579], [-4.176, 6.264, 1.579], [-4.176, 10.439, 1.579], [0.0, 2.088, 1.579], [0.0, 6.264, 1.579], [-4.176, 4.176, 3.158], [-4.176, 8.351, 3.158], [0.0, 0.0, 3.158], [0.0, 4.176, 3.158], [0.0, 8.351, 3.158], [-6.264, 4.176, 4.531], [2.088, 4.176, 4.531], [2.088, 8.351, 4.531], [-2.088, 4.176, 4.531], [-2.088, 8.351, 4.531], [-2.104, 10.439, 5.863], [-6.246, 6.28, 5.895], [2.069, 6.25, 5.931], [-2.086, 2.108, 5.936], [-2.072, 6.243, 5.948], [-4.15, 10.366, 7.453], [0.045, 2.192, 7.489], [-0.068, 10.425, 7.47], [-4.19, 6.166, 7.512], [0.006, 6.231, 7.595], [-0.069, 0.01, 8.872], [-4.083, 8.254, 9.062], [-0.045, 8.385, 9.1], [-4.348, 4.082, 9.166], [0.108, 4.171, 9.309], [2.122, 8.768, 10.185], [-2.277, 4.142, 10.518], [-6.604, 3.979, 10.535], [-6.004, 8.405, 10.578], [-2.028, 8.239, 10.585], [-5.42, 6.191, 11.462], [-3.177, 10.098, 11.74], [-1.199, 2.172, 11.83], [-2.927, 5.975, 11.95], [3.043, 7.727, 12.135], [-7.441, 5.215, 12.671], [-5.468, 9.55, 12.711], [-1.096, 7.445, 12.771], [-3.205, 3.281, 12.802], [0.4, 5.565, 13.13], [-5.664, 3.452, 13.261], [0.153, 9.437, 13.362], [-6.459, 7.387, 13.559], [-4.671, 5.594, 13.961], [-0.523, 3.377, 14.058], [-2.51, 9.675, 14.106], [1.554, 7.527, 14.192], [-2.773, 7.222, 14.476], [-0.693, 0.881, 14.553], [-4.681, 10.564, 14.86], [-2.654, 4.35, 14.881], [-6.969, 3.902, 15.405], [-0.743, 5.983, 15.409], [-4.877, 8.111, 15.409], [-2.794, 1.835, 15.46], [0.922, 4.112, 15.945], [-1.108, 10.368, 15.975], [0.418, 7.99, 16.296], [-5.796, 5.912, 16.215], [2.101, 6.108, 16.828], [-4.173, 4.029, 16.86], [0.012, 1.914, 16.807], [-2.068, 8.187, 16.806], [-4.345, 11.964, 17.347], [-2.285, 5.703, 17.339], [-2.122, 2.839, 17.672], [-4.198, 9.098, 17.622], [1.866, 8.699, 18.197], [-4.408, 6.617, 18.174], [-0.241, 4.514, 18.15], [-2.295, 10.789, 18.184], [-6.915, 6.788, 18.716], [-0.665, 8.921, 18.76], [0.91, 6.51, 19.014], [-5.306, 4.442, 19.114], [-5.77, 8.813, 19.528], [-3.671, 2.568, 19.618], [-7.82, 4.617, 19.577], [-1.603, 6.725, 19.546], [-3.863, 10.436, 20.081], [-1.789, 4.244, 20.156], [-1.575, 1.396, 20.399], [-3.751, 7.571, 20.433]]}, "structure_relaxed_in_r2scan": {"lattice_angstrom": [[4.176, 8.351, 0.0], [-8.351, 4.176, 0.0], [2.989, -1.559, 36.177]], "species": ["Rh", "Rh", "Rh", "Rh", "Ge", "Ge", "Ge", "Ge", "Rh", "Rh", "Rh", "Rh", "Ge", "Ge", "Ge", "Ga", "Rh", "Rh", "Rh", "Rh", "Ga", "Ga", "Ga", "Ga", "Sb", "Sb", "Sb", "Sb", "Sb", "Ga", "Ga", "Ga", "Ga", "Ga", "As", "As", "As", "As", "As", "Ga", "Ga", "Ga", "Ga", "Ga", "Sb", "Sb", "Sb", "Sb", "Sb", "Ga", "Ga", "Ga", "Ga", "Ga", "As", "As", "As", "As", "As", "Ga", "Ga", "Ga", "Ga", "Ga", "Sb", "Sb", "Sb", "Sb", "Sb", "Ga", "Ga", "Ga", "Ga", "Ga", "As", "As", "As", "As", "As", "Ga", "Ga", "Ga", "Ga", "Ga", "Sb", "Sb", "Sb", "Sb", "Sb", "Ga", "Ga", "Ga", "Ga", "Ga", "As", "As", "As", "As", "As", "Ga", "Ga", "Ga", "Ga", "Ga", "Rh", "Rh", "Rh", "Rh", "Ge", "Ge", "Ge", "Ga", "Rh", "Rh", "Rh", "Rh", "Ge", "Ge", "Ge", "Ge", "Rh", "Rh", "Rh", "Rh", "Ge", "Ge", "Ge", "Ge", "Rh", "Rh", "Rh", "Rh", "Ge", "Ge", "Ge", "Ge", "Rh", "Rh", "Rh", "Rh", "Ge", "Ge", "Ge", "Ge", "Rh", "Rh", "Rh", "Rh", "Ge", "Ge", "Ge", "Ge"], "cartesian_positions_angstrom": [[-2.674, 4.553, -15.283], [-0.627, 8.73, -15.247], [-4.778, 10.818, -15.207], [-6.908, 6.617, -15.119], [-3.134, 8.929, -14.695], [-1.124, 2.612, -14.476], [-1.524, 6.53, -14.391], [-7.809, 4.501, -14.133], [-1.939, 11.01, -13.956], [2.172, 8.743, -13.891], [-3.987, 6.718, -13.874], [0.1, 4.617, -13.792], [2.023, 6.214, -13.3], [-4.077, 4.188, -13.223], [-0.06, 9.646, -13.008], [-6.078, 7.7, -12.921], [-4.15, 9.52, -12.549], [-0.097, 7.191, -12.466], [-6.124, 5.23, -12.29], [-2.263, 2.732, -12.13], [-2.526, 7.728, -11.933], [-1.397, 5.018, -11.748], [-2.335, 11.16, -11.546], [2.01, 8.606, -11.472], [0.144, 1.991, -10.709], [-4.265, 6.118, -10.435], [-4.816, 10.328, -10.171], [-4.185, 2.227, -10.161], [0.553, 6.413, -10.033], [0.076, 3.962, -8.808], [-0.05, 0.101, -8.779], [-4.318, 8.175, -8.687], [-4.118, 4.279, -8.569], [0.026, 8.497, -8.523], [-6.293, 4.169, -7.331], [2.039, 4.114, -7.237], [2.132, 8.424, -7.219], [-1.995, 4.186, -7.323], [-2.159, 8.34, -7.334], [-2.108, 10.438, -5.933], [-6.282, 6.203, -5.89], [2.089, 6.27, -5.908], [-2.07, 2.146, -5.882], [-2.07, 6.271, -5.925], [-4.176, 2.088, -4.326], [-4.176, 6.264, -4.326], [-4.176, 10.439, -4.326], [0.0, 2.088, -4.326], [0.0, 6.264, -4.326], [-4.176, 4.176, -2.748], [-4.176, 8.351, -2.748], [0.0, 0.0, -2.748], [0.0, 4.176, -2.748], [0.0, 8.351, -2.748], [-6.264, 4.176, -1.374], [2.088, 4.176, -1.374], [2.088, 8.351, -1.374], [-2.088, 4.176, -1.374], [-2.088, 8.351, -1.374], [-2.088, 10.439, 0.0], [-6.264, 6.264, 0.0], [2.088, 6.264, 0.0], [-2.088, 2.088, 0.0], [-2.088, 6.264, 0.0], [-4.176, 2.088, 1.579], [-4.176, 6.264, 1.579], [-4.176, 10.439, 1.579], [0.0, 2.088, 1.579], [0.0, 6.264, 1.579], [-4.176, 4.176, 3.158], [-4.176, 8.351, 3.158], [0.0, 0.0, 3.158], [0.0, 4.176, 3.158], [0.0, 8.351, 3.158], [-6.264, 4.176, 4.531], [2.088, 4.176, 4.531], [2.088, 8.351, 4.531], [-2.088, 4.176, 4.531], [-2.088, 8.351, 4.531], [-2.102, 10.443, 5.861], [-6.249, 6.281, 5.885], [2.068, 6.241, 5.929], [-2.086, 2.108, 5.936], [-2.069, 6.238, 5.947], [-4.152, 10.368, 7.45], [0.046, 2.187, 7.477], [-0.065, 10.426, 7.467], [-4.195, 6.158, 7.496], [0.007, 6.208, 7.588], [-0.06, 0.01, 8.87], [-4.091, 8.25, 9.037], [-0.03, 8.365, 9.074], [-4.377, 4.084, 9.163], [0.084, 4.149, 9.294], [2.126, 8.796, 10.19], [-2.302, 4.167, 10.509], [-6.601, 3.942, 10.548], [-6.022, 8.438, 10.543], [-2.014, 8.214, 10.551], [-5.504, 6.198, 11.399], [-3.189, 10.052, 11.704], [-1.163, 2.213, 11.812], [-2.934, 6.012, 11.937], [3.031, 7.729, 12.14], [-7.462, 5.215, 12.69], [-5.459, 9.56, 12.706], [-1.078, 7.451, 12.764], [-3.193, 3.291, 12.804], [0.402, 5.574, 13.135], [-5.669, 3.484, 13.239], [0.149, 9.464, 13.406], [-6.48, 7.406, 13.573], [-4.658, 5.654, 13.859], [-0.549, 3.399, 14.05], [-2.492, 9.712, 14.087], [1.533, 7.544, 14.199], [-2.779, 7.252, 14.477], [-0.702, 0.9, 14.56], [-4.678, 10.574, 14.835], [-2.69, 4.392, 14.904], [-6.96, 3.92, 15.39], [-0.772, 6.008, 15.39], [-4.897, 8.12, 15.421], [-2.795, 1.858, 15.476], [0.905, 4.14, 15.94], [-1.121, 10.377, 15.98], [0.407, 8.007, 16.305], [-5.762, 5.922, 16.209], [2.107, 6.146, 16.798], [-4.168, 4.017, 16.887], [0.034, 1.934, 16.783], [-2.071, 8.214, 16.778], [-4.328, 11.97, 17.347], [-2.269, 5.702, 17.339], [-2.106, 2.849, 17.682], [-4.205, 9.104, 17.629], [1.872, 8.704, 18.19], [-4.393, 6.61, 18.181], [-0.234, 4.507, 18.154], [-2.291, 10.773, 18.2], [-6.903, 6.762, 18.713], [-0.666, 8.901, 18.756], [0.933, 6.51, 19.015], [-5.302, 4.436, 19.12], [-5.758, 8.807, 19.529], [-3.637, 2.54, 19.643], [-7.799, 4.586, 19.584], [-1.585, 6.71, 19.541], [-3.851, 10.418, 20.091], [-1.758, 4.229, 20.158], [-1.551, 1.366, 20.394], [-3.753, 7.548, 20.435]]}}, {"contact_face": "(100)", "contact_strains_percent": [2.8, -0.7], "area_angstrom2": 87.2, "formula": "As20Ga45Ge32Rh40Sb20", "electron_barrier_eV": 0.35, "hole_barrier_eV": 0.07, "interface_energy_J_per_m2": 0.76, "rough_electron_barriers_at_the_semiconductors_upper_and_lower_faces_from_the_field_in_its_middle_eV": [0.16, 0.54], "k_mesh": [4, 4, 1], "largest_force_eV_per_angstrom": 0.106, "relaxation_settled": true, "thickest_mixed_layer_angstrom": 0.0, "contact_atoms": 72, "contact_atoms_over_3.6_angstrom_from_the_semiconductors": 47, "structure_from_the_learned_potential": {"lattice_angstrom": [[4.176, 8.351, 0.0], [-8.351, 4.176, 0.0], [3.622, 1.547, 36.977]], "species": ["Rh", "Rh", "Rh", "Rh", "Rh", "Rh", "Rh", "Rh", "Ge", "Ge", "Ge", "Ge", "Ge", "Ge", "Ge", "Ge", "Rh", "Rh", "Rh", "Rh", "Rh", "Rh", "Rh", "Rh", "Ga", "Ga", "Sb", "Sb", "Ga", "Ga", "Sb", "Sb", "Sb", "Ga", "Ga", "Ga", "Ga", "Ga", "As", "As", "As", "As", "As", "Ga", "Ga", "Ga", "Ga", "Ga", "Sb", "Sb", "Sb", "Sb", "Sb", "Ga", "Ga", "Ga", "Ga", "Ga", "As", "As", "As", "As", "As", "Ga", "Ga", "Ga", "Ga", "Ga", "Sb", "Sb", "Sb", "Sb", "Sb", "Ga", "Ga", "Ga", "Ga", "Ga", "As", "As", "As", "As", "As", "Ga", "Ga", "Ga", "Ga", "Ga", "Sb", "Sb", "Sb", "Sb", "Sb", "Ga", "Ga", "Ga", "Ga", "Ga", "As", "As", "As", "Ga", "As", "Ga", "Ga", "Ga", "As", "Ga", "Ga", "Rh", "Rh", "Rh", "Rh", "Rh", "Rh", "Rh", "Rh", "Ge", "Ge", "Ge", "Ge", "Ge", "Ge", "Ge", "Ge", "Rh", "Rh", "Rh", "Rh", "Rh", "Rh", "Rh", "Rh", "Ge", "Ge", "Ge", "Ge", "Ge", "Ge", "Ge", "Ge", "Rh", "Rh", "Rh", "Rh", "Rh", "Rh", "Rh", "Rh", "Ge", "Ge", "Ge", "Ge", "Ge", "Ge", "Ge", "Ge"], "cartesian_positions_angstrom": [[-0.786, 2.25, -15.603], [-3.155, 4.354, -15.548], [-6.314, 3.281, -15.554], [-2.756, 8.548, -15.548], [0.348, 9.627, -15.531], [0.035, 5.37, -15.522], [-5.966, 7.482, -15.533], [3.114, 6.384, -15.516], [-7.084, 5.521, -14.482], [-0.682, 7.606, -14.463], [2.375, 8.592, -14.404], [-3.924, 6.671, -14.374], [-1.232, 3.915, -13.857], [-3.373, 10.143, -13.8], [-4.451, 3.03, -13.774], [1.87, 4.927, -13.767], [-3.152, 5.012, -12.773], [-6.686, 3.82, -12.761], [-0.58, 1.662, -12.752], [0.557, 8.999, -12.727], [-2.396, 7.971, -12.7], [-0.156, 5.902, -12.677], [-5.938, 6.817, -12.648], [2.949, 6.886, -12.621], [-2.551, 2.757, -11.736], [-1.604, 10.082, -11.717], [-4.552, 8.662, -11.324], [0.41, 3.601, -11.26], [-5.109, 4.963, -11.166], [-8.284, 4.223, -10.922], [1.066, 7.315, -10.839], [-2.053, 6.253, -10.777], [-4.174, 2.346, -9.718], [-4.221, 7.627, -8.72], [-4.352, 4.903, -8.588], [-0.001, 0.667, -8.552], [0.142, 8.381, -8.462], [-0.0, 3.243, -8.529], [-6.329, 4.248, -7.224], [2.073, 4.112, -7.367], [2.19, 8.371, -7.158], [-2.118, 4.208, -7.409], [-2.103, 8.288, -7.369], [-2.094, 10.423, -5.955], [-6.265, 6.305, -5.871], [2.1, 6.198, -5.928], [-2.116, 2.172, -5.906], [-2.061, 6.236, -5.943], [-4.176, 2.088, -4.326], [-4.176, 6.264, -4.326], [-4.176, 10.439, -4.326], [0.0, 2.088, -4.326], [0.0, 6.264, -4.326], [-4.176, 4.176, -2.748], [-4.176, 8.351, -2.748], [0.0, 0.0, -2.748], [0.0, 4.176, -2.748], [0.0, 8.351, -2.748], [-6.264, 4.176, -1.374], [2.088, 4.176, -1.374], [2.088, 8.351, -1.374], [-2.088, 4.176, -1.374], [-2.088, 8.351, -1.374], [-2.088, 10.439, 0.0], [-6.264, 6.264, 0.0], [2.088, 6.264, 0.0], [-2.088, 2.088, 0.0], [-2.088, 6.264, 0.0], [-4.176, 2.088, 1.579], [-4.176, 6.264, 1.579], [-4.176, 10.439, 1.579], [0.0, 2.088, 1.579], [0.0, 6.264, 1.579], [-4.176, 4.176, 3.158], [-4.176, 8.351, 3.158], [0.0, 0.0, 3.158], [0.0, 4.176, 3.158], [0.0, 8.351, 3.158], [-6.264, 4.176, 4.531], [2.088, 4.176, 4.531], [2.088, 8.351, 4.531], [-2.088, 4.176, 4.531], [-2.088, 8.351, 4.531], [-2.104, 10.46, 5.918], [-6.246, 6.256, 5.957], [2.029, 6.262, 5.889], [-2.049, 2.097, 5.891], [-2.07, 6.247, 5.883], [-4.25, 10.546, 7.467], [-4.129, 2.079, 7.471], [-0.036, 6.168, 7.524], [-4.095, 6.104, 7.529], [-0.018, 2.186, 7.554], [-4.117, 8.346, 8.828], [0.016, 8.317, 8.973], [-0.153, 0.113, 9.13], [-4.08, 3.999, 9.262], [-0.092, 4.186, 9.341], [-6.301, 4.197, 10.285], [-2.207, 8.921, 10.317], [-5.995, 8.27, 10.335], [0.183, 7.872, 11.32], [-1.276, 0.718, 11.326], [-3.257, 6.957, 11.395], [-6.759, 6.25, 11.48], [-0.802, 4.394, 11.745], [-3.697, 3.405, 11.794], [-2.941, 10.757, 11.974], [2.209, 5.704, 12.096], [-5.732, 4.312, 12.843], [-5.157, 7.49, 12.923], [-2.023, 8.516, 12.938], [1.116, 9.53, 12.967], [-2.812, 5.307, 13.026], [-0.238, 2.08, 13.027], [3.43, 7.535, 13.06], [0.075, 6.319, 13.112], [0.982, 4.108, 14.016], [-0.976, 10.46, 14.036], [-4.14, 9.435, 14.057], [-2.094, 3.19, 14.167], [-4.694, 5.808, 14.65], [1.518, 7.759, 14.726], [-7.76, 4.666, 14.735], [-1.644, 6.849, 14.763], [-5.677, 3.814, 15.759], [-5.479, 7.999, 15.756], [-2.291, 9.078, 15.785], [-3.358, 1.707, 15.797], [-0.215, 2.735, 15.816], [-4.729, 11.067, 15.828], [-2.689, 4.859, 15.851], [0.39, 5.816, 15.851], [-6.514, 6.016, 16.892], [-1.302, 0.77, 16.895], [-3.429, 7.115, 16.922], [-0.268, 8.103, 16.922], [-3.898, 3.388, 17.542], [-2.864, 10.741, 17.511], [-0.808, 4.432, 17.54], [2.313, 5.51, 17.493], [-5.95, 4.329, 18.607], [3.428, 7.454, 18.634], [-2.85, 5.388, 18.625], [0.276, 6.422, 18.635], [-5.31, 7.433, 18.592], [-0.034, 2.213, 18.62], [-2.132, 8.487, 18.624], [1.033, 9.526, 18.621], [1.006, 4.216, 19.714], [-2.07, 3.153, 19.733], [-4.196, 9.397, 19.707], [-1.028, 10.427, 19.738], [-4.72, 5.747, 20.328], [-7.816, 4.714, 20.331], [-1.577, 6.796, 20.359], [1.57, 7.833, 20.357]]}, "structure_relaxed_in_r2scan": {"lattice_angstrom": [[4.176, 8.351, 0.0], [-8.351, 4.176, 0.0], [3.619, 1.47, 36.931]], "species": ["Rh", "Rh", "Rh", "Rh", "Rh", "Rh", "Rh", "Rh", "Ge", "Ge", "Ge", "Ge", "Ge", "Ge", "Ge", "Ge", "Rh", "Rh", "Rh", "Rh", "Rh", "Rh", "Rh", "Rh", "Ga", "Ga", "Sb", "Sb", "Ga", "Ga", "Sb", "Sb", "Sb", "Ga", "Ga", "Ga", "Ga", "Ga", "As", "As", "As", "As", "As", "Ga", "Ga", "Ga", "Ga", "Ga", "Sb", "Sb", "Sb", "Sb", "Sb", "Ga", "Ga", "Ga", "Ga", "Ga", "As", "As", "As", "As", "As", "Ga", "Ga", "Ga", "Ga", "Ga", "Sb", "Sb", "Sb", "Sb", "Sb", "Ga", "Ga", "Ga", "Ga", "Ga", "As", "As", "As", "As", "As", "Ga", "Ga", "Ga", "Ga", "Ga", "Sb", "Sb", "Sb", "Sb", "Sb", "Ga", "Ga", "Ga", "Ga", "Ga", "As", "As", "As", "Ga", "As", "Ga", "Ga", "Ga", "As", "Ga", "Ga", "Rh", "Rh", "Rh", "Rh", "Rh", "Rh", "Rh", "Rh", "Ge", "Ge", "Ge", "Ge", "Ge", "Ge", "Ge", "Ge", "Rh", "Rh", "Rh", "Rh", "Rh", "Rh", "Rh", "Rh", "Ge", "Ge", "Ge", "Ge", "Ge", "Ge", "Ge", "Ge", "Rh", "Rh", "Rh", "Rh", "Rh", "Rh", "Rh", "Rh", "Ge", "Ge", "Ge", "Ge", "Ge", "Ge", "Ge", "Ge"], "cartesian_positions_angstrom": [[-0.778, 2.361, -15.612], [-3.201, 4.444, -15.534], [-6.315, 3.373, -15.544], [-2.745, 8.649, -15.554], [0.372, 9.707, -15.506], [0.066, 5.483, -15.51], [-6.015, 7.569, -15.553], [3.121, 6.477, -15.485], [-7.068, 5.606, -14.488], [-0.692, 7.719, -14.444], [2.378, 8.704, -14.364], [-3.945, 6.75, -14.45], [-1.275, 4.094, -13.885], [-3.371, 10.265, -13.815], [-4.468, 3.074, -13.813], [1.879, 5.028, -13.762], [-3.314, 5.06, -12.762], [-6.597, 3.921, -12.731], [-0.535, 1.794, -12.793], [0.558, 9.098, -12.628], [-2.486, 8.019, -12.732], [-0.129, 6.019, -12.672], [-5.924, 6.96, -12.656], [2.961, 6.993, -12.591], [-2.484, 2.906, -11.803], [-1.685, 10.124, -11.737], [-4.57, 8.788, -11.274], [0.42, 3.711, -11.23], [-5.162, 5.128, -11.083], [-8.277, 4.362, -10.952], [1.102, 7.28, -10.785], [-2.043, 6.292, -10.847], [-4.096, 2.117, -9.864], [-4.231, 7.709, -8.727], [-4.332, 4.86, -8.63], [-0.022, 0.686, -8.553], [0.132, 8.302, -8.389], [-0.0, 3.251, -8.514], [-6.323, 4.204, -7.266], [2.079, 4.092, -7.332], [2.198, 8.343, -7.125], [-2.133, 4.201, -7.413], [-2.116, 8.268, -7.34], [-2.092, 10.416, -5.947], [-6.259, 6.251, -5.87], [2.109, 6.178, -5.905], [-2.122, 2.164, -5.908], [-2.074, 6.214, -5.925], [-4.176, 2.088, -4.326], [-4.176, 6.264, -4.326], [-4.176, 10.439, -4.326], [0.0, 2.088, -4.326], [0.0, 6.264, -4.326], [-4.176, 4.176, -2.748], [-4.176, 8.351, -2.748], [0.0, 0.0, -2.748], [0.0, 4.176, -2.748], [0.0, 8.351, -2.748], [-6.264, 4.176, -1.374], [2.088, 4.176, -1.374], [2.088, 8.351, -1.374], [-2.088, 4.176, -1.374], [-2.088, 8.351, -1.374], [-2.088, 10.439, 0.0], [-6.264, 6.264, 0.0], [2.088, 6.264, 0.0], [-2.088, 2.088, 0.0], [-2.088, 6.264, 0.0], [-4.176, 2.088, 1.579], [-4.176, 6.264, 1.579], [-4.176, 10.439, 1.579], [0.0, 2.088, 1.579], [0.0, 6.264, 1.579], [-4.176, 4.176, 3.158], [-4.176, 8.351, 3.158], [0.0, 0.0, 3.158], [0.0, 4.176, 3.158], [0.0, 8.351, 3.158], [-6.264, 4.176, 4.531], [2.088, 4.176, 4.531], [2.088, 8.351, 4.531], [-2.088, 4.176, 4.531], [-2.088, 8.351, 4.531], [-2.092, 10.464, 5.909], [-6.246, 6.246, 5.968], [2.035, 6.257, 5.879], [-2.049, 2.095, 5.88], [-2.07, 6.247, 5.885], [-4.237, 10.52, 7.45], [-4.129, 2.058, 7.456], [-0.026, 6.177, 7.497], [-4.082, 6.1, 7.552], [-0.022, 2.204, 7.541], [-4.109, 8.344, 8.85], [0.07, 8.309, 8.969], [-0.182, 0.099, 9.07], [-4.09, 3.966, 9.238], [-0.212, 4.221, 9.308], [-6.329, 4.16, 10.217], [-2.205, 8.965, 10.312], [-6.095, 8.363, 10.223], [0.141, 7.975, 11.343], [-1.226, 0.74, 11.302], [-3.434, 7.074, 11.472], [-6.795, 6.253, 11.285], [-0.838, 4.49, 11.722], [-3.688, 3.458, 11.773], [-2.987, 10.749, 11.966], [2.194, 5.731, 12.035], [-5.79, 4.313, 12.782], [-5.41, 7.452, 12.925], [-2.011, 8.554, 12.916], [1.201, 9.647, 12.912], [-2.823, 5.366, 13.019], [-0.156, 2.137, 12.986], [3.409, 7.544, 13.053], [0.089, 6.377, 13.104], [0.922, 4.209, 14.052], [-0.971, 10.473, 14.002], [-4.192, 9.384, 14.034], [-2.049, 3.243, 14.161], [-4.719, 5.814, 14.646], [1.511, 7.831, 14.72], [-7.779, 4.669, 14.735], [-1.66, 6.869, 14.752], [-5.694, 3.821, 15.735], [-5.518, 8.001, 15.727], [-2.3, 9.102, 15.731], [-3.352, 1.761, 15.754], [-0.229, 2.771, 15.801], [-4.759, 11.068, 15.808], [-2.705, 4.892, 15.846], [0.399, 5.885, 15.852], [-6.532, 6.026, 16.861], [-1.307, 0.792, 16.863], [-3.455, 7.156, 16.883], [-0.278, 8.157, 16.892], [-3.914, 3.415, 17.528], [-2.88, 10.76, 17.481], [-0.821, 4.488, 17.524], [2.304, 5.536, 17.482], [-5.967, 4.346, 18.592], [3.433, 7.485, 18.617], [-2.878, 5.419, 18.603], [0.273, 6.464, 18.625], [-5.332, 7.452, 18.543], [-0.028, 2.246, 18.586], [-2.153, 8.514, 18.566], [1.034, 9.548, 18.575], [1.003, 4.242, 19.676], [-2.066, 3.165, 19.687], [-4.22, 9.418, 19.65], [-1.032, 10.434, 19.7], [-4.735, 5.767, 20.295], [-7.814, 4.739, 20.307], [-1.605, 6.822, 20.307], [1.574, 7.847, 20.344]]}}, {"contact_face": "(100)", "contact_strains_percent": [3.9, -5.7], "area_angstrom2": 104.6, "formula": "As24Ga55Ge50Rh60Sb30", "electron_barrier_eV": 0.09, "hole_barrier_eV": 0.32, "interface_energy_J_per_m2": 0.62, "rough_electron_barriers_at_the_semiconductors_upper_and_lower_faces_from_the_field_in_its_middle_eV": [0.2, -0.01], "k_mesh": [4, 2, 1], "largest_force_eV_per_angstrom": 0.084, "relaxation_settled": true, "thickest_mixed_layer_angstrom": 1.3, "contact_atoms": 110, "contact_atoms_over_3.6_angstrom_from_the_semiconductors": 72, "structure_from_the_learned_potential": {"lattice_angstrom": [[4.176, 8.351, 0.0], [-8.351, 8.351, 0.0], [4.136, -3.729, 41.788]], "species": ["Rh", "Rh", "Rh", "Rh", "Rh", "Rh", "Rh", "Rh", "Rh", "Rh", "Ge", "Ge", "Ge", "Ge", "Ge", "Ge", "Ge", "Ge", "Ge", "Ge", "Rh", "Rh", "Rh", "Rh", "Rh", "Rh", "Ga", "Rh", "Rh", "Ga", "Ga", "Ga", "Ga", "Rh", "Ga", "Rh", "Sb", "Sb", "Sb", "Sb", "Sb", "Sb", "Ga", "Ga", "Ga", "Ga", "Ga", "Ga", "As", "As", "As", "As", "As", "As", "Ga", "Ga", "Ga", "Ga", "Ga", "Ga", "Sb", "Sb", "Sb", "Sb", "Sb", "Sb", "Ga", "Ga", "Ga", "Ga", "Ga", "Ga", "As", "As", "As", "As", "As", "As", "Ga", "Ga", "Ga", "Ga", "Ga", "Ga", "Sb", "Sb", "Sb", "Sb", "Sb", "Sb", "Ga", "Ga", "Ga", "Ga", "Ga", "Ga", "As", "As", "As", "As", "As", "As", "Ga", "Ga", "Ga", "Ga", "Ga", "Ga", "Sb", "Sb", "Sb", "Sb", "Sb", "Sb", "Ga", "Ga", "Ga", "Ga", "Ga", "Ga", "As", "As", "As", "As", "As", "As", "Ga", "Ga", "Ga", "Sb", "Ga", "Sb", "Sb", "Ga", "Sb", "Ga", "Ga", "Sb", "Sb", "Rh", "Rh", "Rh", "Rh", "Rh", "Rh", "Rh", "Rh", "Rh", "Rh", "Ge", "Ge", "Ge", "Ge", "Ge", "Ge", "Ge", "Ge", "Ge", "Ge", "Rh", "Rh", "Rh", "Rh", "Rh", "Rh", "Rh", "Rh", "Rh", "Rh", "Ge", "Ge", "Ge", "Ge", "Ge", "Ge", "Ge", "Ge", "Ge", "Ge", "Rh", "Rh", "Rh", "Rh", "Rh", "Rh", "Rh", "Rh", "Rh", "Rh", "Ge", "Ge", "Ge", "Ge", "Ge", "Ge", "Ge", "Ge", "Ge", "Ge", "Rh", "Rh", "Rh", "Rh", "Rh", "Rh", "Rh", "Rh", "Rh", "Rh", "Ge", "Ge", "Ge", "Ge", "Ge", "Ge", "Ge", "Ge", "Ge", "Ge"], "cartesian_positions_angstrom": [[2.671, 5.935, -15.698], [-4.86, 10.845, -15.664], [-3.251, 4.214, -15.601], [0.741, 3.62, -15.656], [-0.105, 7.005, -15.593], [-6.867, 8.672, -15.622], [-4.112, 7.733, -15.567], [-1.741, 13.611, -15.586], [1.714, 9.312, -15.507], [-0.982, 10.205, -15.417], [-2.296, 6.325, -14.808], [-3.948, 12.884, -14.679], [3.482, 7.943, -14.633], [-1.427, 2.923, -14.607], [-3.196, 9.648, -14.327], [-5.93, 7.154, -13.97], [-6.559, 10.494, -13.959], [1.176, 5.46, -13.911], [-0.684, 12.128, -13.84], [0.114, 8.696, -13.684], [-3.851, 6.08, -12.977], [-0.825, 6.224, -12.865], [-4.75, 14.349, -12.846], [-4.528, 11.21, -12.751], [0.118, 3.456, -12.772], [-7.9, 8.848, -12.729], [-2.296, 4.289, -12.426], [-1.783, 10.403, -12.368], [2.036, 10.15, -12.393], [-2.622, 12.817, -12.218], [-2.363, 7.944, -12.019], [2.334, 7.769, -11.791], [-5.68, 9.148, -11.681], [-6.311, 6.765, -11.668], [-6.162, 12.742, -11.649], [0.037, 8.334, -11.213], [0.157, 10.796, -10.64], [-0.226, 1.971, -10.567], [0.155, 5.819, -10.485], [-3.657, 10.486, -10.365], [-4.231, 6.287, -10.325], [-4.123, 14.678, -10.174], [0.023, 8.386, -8.774], [-4.064, 8.375, -8.71], [-4.148, 12.503, -8.658], [-4.159, 4.221, -8.647], [-0.084, 0.108, -8.627], [-0.096, 3.959, -8.639], [-2.07, 12.538, -7.275], [-6.242, 8.41, -7.371], [-6.282, 12.474, -7.333], [2.028, 8.369, -7.277], [-2.123, 4.156, -7.243], [-2.017, 8.37, -7.305], [-2.079, 10.44, -5.898], [-6.258, 6.318, -5.928], [-6.258, 10.43, -5.908], [2.08, 6.242, -5.925], [2.071, 10.422, -5.875], [-2.082, 6.291, -5.9], [0.0, 10.439, -4.326], [-4.176, 6.264, -4.326], [-4.176, 10.439, -4.326], [-4.176, 14.615, -4.326], [0.0, 2.088, -4.326], [0.0, 6.264, -4.326], [-4.176, 4.176, -2.748], [-4.176, 8.351, -2.748], [-4.176, 12.527, -2.748], [0.0, 0.0, -2.748], [0.0, 4.176, -2.748], [0.0, 8.351, -2.748], [-2.088, 12.527, -1.374], [-6.264, 8.351, -1.374], [-6.264, 12.527, -1.374], [2.088, 8.351, -1.374], [-2.088, 4.176, -1.374], [-2.088, 8.351, -1.374], [-2.088, 10.439, 0.0], [-6.264, 6.264, 0.0], [-6.264, 10.439, 0.0], [2.088, 6.264, 0.0], [2.088, 10.439, 0.0], [-2.088, 6.264, 0.0], [0.0, 10.439, 1.579], [-4.176, 6.264, 1.579], [-4.176, 10.439, 1.579], [-4.176, 14.615, 1.579], [0.0, 2.088, 1.579], [0.0, 6.264, 1.579], [-4.176, 4.176, 3.158], [-4.176, 8.351, 3.158], [-4.176, 12.527, 3.158], [0.0, 0.0, 3.158], [0.0, 4.176, 3.158], [0.0, 8.351, 3.158], [-2.088, 12.527, 4.531], [-6.264, 8.351, 4.531], [-6.264, 12.527, 4.531], [2.088, 8.351, 4.531], [-2.088, 4.176, 4.531], [-2.088, 8.351, 4.531], [-2.053, 10.455, 5.899], [-6.271, 6.27, 5.918], [-6.273, 10.43, 5.932], [2.061, 6.257, 5.89], [2.066, 10.453, 5.923], [-2.062, 6.243, 5.907], [-4.132, 10.537, 7.466], [-4.157, 6.249, 7.468], [0.016, 6.285, 7.508], [-4.222, 14.558, 7.48], [-0.033, 2.126, 7.522], [-0.009, 10.379, 7.551], [-3.93, 8.416, 8.945], [3.915, 8.311, 8.997], [-4.137, 4.155, 9.091], [0.061, 4.225, 9.134], [-0.09, 8.305, 9.223], [-4.196, 12.548, 9.202], [-6.244, 8.399, 9.847], [-2.045, 4.329, 10.428], [-2.121, 7.987, 10.547], [-2.095, 12.469, 10.559], [1.939, 8.127, 10.654], [-6.216, 12.623, 10.676], [-5.994, 6.428, 11.153], [1.932, 10.45, 11.252], [-6.219, 10.289, 11.292], [-0.853, 5.512, 12.813], [-1.941, 8.774, 12.843], [-0.069, 1.984, 12.88], [-3.74, 15.355, 12.921], [-2.568, 12.098, 13.058], [-4.467, 6.243, 13.344], [1.419, 7.783, 13.481], [2.191, 4.579, 13.46], [0.666, 11.144, 13.523], [-5.09, 9.682, 13.592], [-0.763, 7.378, 14.674], [-2.632, 5.01, 14.662], [0.057, 3.849, 14.679], [-1.614, 10.456, 14.665], [-3.435, 8.125, 14.749], [-7.366, 8.792, 14.768], [-4.348, 11.85, 14.765], [-2.44, 14.012, 14.782], [2.437, 9.662, 14.811], [3.08, 6.505, 14.844], [-0.73, 12.569, 15.817], [-6.511, 10.925, 15.826], [0.884, 5.903, 15.849], [0.201, 9.262, 15.859], [-5.614, 7.562, 15.919], [-1.578, 3.364, 16.402], [-3.234, 10.093, 16.442], [-2.34, 6.725, 16.531], [3.51, 8.348, 16.598], [-4.031, 13.453, 16.616], [0.634, 4.022, 17.555], [-1.019, 10.736, 17.558], [-0.185, 7.422, 17.586], [-6.854, 9.082, 17.593], [-3.25, 4.687, 17.59], [-1.823, 14.067, 17.621], [-4.924, 11.381, 17.641], [1.761, 9.749, 17.659], [2.541, 6.374, 17.667], [-4.064, 8.105, 17.669], [-3.563, 15.403, 18.716], [-0.24, 2.039, 18.718], [-1.06, 5.374, 18.688], [-1.889, 8.748, 18.722], [-2.735, 12.054, 18.72], [2.25, 4.522, 19.35], [1.447, 7.896, 19.38], [0.593, 11.228, 19.347], [-4.37, 6.223, 19.367], [-5.242, 9.572, 19.383], [-2.407, 13.917, 20.448], [-7.429, 8.9, 20.441], [0.085, 3.871, 20.441], [-0.737, 7.218, 20.429], [-1.576, 10.58, 20.443], [3.17, 6.533, 20.495], [2.317, 9.912, 20.498], [-2.67, 4.868, 20.471], [-3.507, 8.249, 20.494], [-4.36, 11.589, 20.495], [-5.687, 7.574, 21.547], [-6.548, 10.896, 21.588], [0.99, 5.883, 21.545], [0.136, 9.226, 21.575], [-0.7, 12.596, 21.558], [-4.035, 13.415, 22.215], [3.493, 8.382, 22.204], [-1.552, 3.38, 22.234], [-2.35, 6.731, 22.192], [-3.2, 10.094, 22.226], [-1.888, 14.135, 23.309], [-6.844, 9.013, 23.306], [0.648, 4.076, 23.298], [-0.15, 7.351, 23.285], [-1.001, 10.758, 23.28], [2.591, 6.387, 23.37], [1.778, 9.684, 23.345], [-3.281, 4.756, 23.326], [-4.063, 8.061, 23.319], [-4.934, 11.424, 23.345], [-3.625, 15.392, 24.49], [-0.193, 2.051, 24.4], [-1.099, 5.359, 24.382], [-1.852, 8.707, 24.364], [-2.723, 12.106, 24.412], [2.251, 4.564, 25.071], [1.479, 7.837, 25.094], [0.657, 11.221, 25.029], [-4.465, 6.243, 25.049], [-5.215, 9.563, 25.047]]}, "structure_relaxed_in_r2scan": {"lattice_angstrom": [[4.176, 8.351, 0.0], [-8.351, 8.351, 0.0], [4.185, -3.665, 41.809]], "species": ["Rh", "Rh", "Rh", "Rh", "Rh", "Rh", "Rh", "Rh", "Rh", "Rh", "Ge", "Ge", "Ge", "Ge", "Ge", "Ge", "Ge", "Ge", "Ge", "Ge", "Rh", "Rh", "Rh", "Rh", "Rh", "Rh", "Ga", "Rh", "Rh", "Ga", "Ga", "Ga", "Ga", "Rh", "Ga", "Rh", "Sb", "Sb", "Sb", "Sb", "Sb", "Sb", "Ga", "Ga", "Ga", "Ga", "Ga", "Ga", "As", "As", "As", "As", "As", "As", "Ga", "Ga", "Ga", "Ga", "Ga", "Ga", "Sb", "Sb", "Sb", "Sb", "Sb", "Sb", "Ga", "Ga", "Ga", "Ga", "Ga", "Ga", "As", "As", "As", "As", "As", "As", "Ga", "Ga", "Ga", "Ga", "Ga", "Ga", "Sb", "Sb", "Sb", "Sb", "Sb", "Sb", "Ga", "Ga", "Ga", "Ga", "Ga", "Ga", "As", "As", "As", "As", "As", "As", "Ga", "Ga", "Ga", "Ga", "Ga", "Ga", "Sb", "Sb", "Sb", "Sb", "Sb", "Sb", "Ga", "Ga", "Ga", "Ga", "Ga", "Ga", "As", "As", "As", "As", "As", "As", "Ga", "Ga", "Ga", "Sb", "Ga", "Sb", "Sb", "Ga", "Sb", "Ga", "Ga", "Sb", "Sb", "Rh", "Rh", "Rh", "Rh", "Rh", "Rh", "Rh", "Rh", "Rh", "Rh", "Ge", "Ge", "Ge", "Ge", "Ge", "Ge", "Ge", "Ge", "Ge", "Ge", "Rh", "Rh", "Rh", "Rh", "Rh", "Rh", "Rh", "Rh", "Rh", "Rh", "Ge", "Ge", "Ge", "Ge", "Ge", "Ge", "Ge", "Ge", "Ge", "Ge", "Rh", "Rh", "Rh", "Rh", "Rh", "Rh", "Rh", "Rh", "Rh", "Rh", "Ge", "Ge", "Ge", "Ge", "Ge", "Ge", "Ge", "Ge", "Ge", "Ge", "Rh", "Rh", "Rh", "Rh", "Rh", "Rh", "Rh", "Rh", "Rh", "Rh", "Ge", "Ge", "Ge", "Ge", "Ge", "Ge", "Ge", "Ge", "Ge", "Ge"], "cartesian_positions_angstrom": [[2.644, 5.924, -15.709], [-4.861, 10.803, -15.667], [-3.266, 4.151, -15.622], [0.742, 3.61, -15.695], [-0.164, 6.996, -15.566], [-6.872, 8.58, -15.584], [-4.132, 7.645, -15.531], [-1.843, 13.64, -15.63], [1.705, 9.301, -15.524], [-0.997, 10.074, -15.46], [-2.311, 6.226, -14.736], [-4.001, 12.858, -14.704], [3.454, 7.939, -14.651], [-1.433, 2.919, -14.643], [-3.218, 9.599, -14.33], [-5.905, 7.061, -13.918], [-6.543, 10.477, -13.96], [1.127, 5.412, -13.966], [-0.81, 12.067, -14.032], [0.136, 8.705, -13.673], [-3.758, 6.377, -12.791], [-0.758, 6.232, -12.804], [-4.665, 14.344, -12.841], [-4.499, 11.196, -12.771], [0.095, 3.431, -12.835], [-7.865, 8.786, -12.768], [-2.305, 4.351, -12.438], [-1.745, 10.446, -12.376], [2.138, 10.087, -12.403], [-2.569, 12.826, -12.206], [-2.243, 8.036, -11.977], [2.332, 7.722, -11.79], [-5.688, 9.175, -11.634], [-6.317, 6.774, -11.61], [-6.176, 12.72, -11.723], [0.084, 8.396, -11.177], [0.253, 10.869, -10.743], [-0.143, 2.008, -10.55], [0.25, 5.841, -10.468], [-3.623, 10.51, -10.381], [-4.284, 6.239, -10.231], [-4.148, 14.689, -10.146], [0.008, 8.364, -8.759], [-4.084, 8.378, -8.714], [-4.162, 12.504, -8.663], [-4.147, 4.14, -8.627], [-0.09, 0.142, -8.626], [-0.098, 3.973, -8.632], [-2.078, 12.524, -7.275], [-6.244, 8.403, -7.357], [-6.287, 12.466, -7.314], [2.028, 8.374, -7.251], [-2.114, 4.159, -7.221], [-2.037, 8.387, -7.287], [-2.084, 10.446, -5.888], [-6.252, 6.308, -5.934], [-6.258, 10.422, -5.902], [2.083, 6.236, -5.922], [2.074, 10.424, -5.864], [-2.086, 6.297, -5.897], [0.0, 10.439, -4.326], [-4.176, 6.264, -4.326], [-4.176, 10.439, -4.326], [-4.176, 14.615, -4.326], [0.0, 2.088, -4.326], [0.0, 6.264, -4.326], [-4.176, 4.176, -2.748], [-4.176, 8.351, -2.748], [-4.176, 12.527, -2.748], [0.0, 0.0, -2.748], [0.0, 4.176, -2.748], [0.0, 8.351, -2.748], [-2.088, 12.527, -1.374], [-6.264, 8.351, -1.374], [-6.264, 12.527, -1.374], [2.088, 8.351, -1.374], [-2.088, 4.176, -1.374], [-2.088, 8.351, -1.374], [-2.088, 10.439, 0.0], [-6.264, 6.264, 0.0], [-6.264, 10.439, 0.0], [2.088, 6.264, 0.0], [2.088, 10.439, 0.0], [-2.088, 6.264, 0.0], [0.0, 10.439, 1.579], [-4.176, 6.264, 1.579], [-4.176, 10.439, 1.579], [-4.176, 14.615, 1.579], [0.0, 2.088, 1.579], [0.0, 6.264, 1.579], [-4.176, 4.176, 3.158], [-4.176, 8.351, 3.158], [-4.176, 12.527, 3.158], [0.0, 0.0, 3.158], [0.0, 4.176, 3.158], [0.0, 8.351, 3.158], [-2.088, 12.527, 4.531], [-6.264, 8.351, 4.531], [-6.264, 12.527, 4.531], [2.088, 8.351, 4.531], [-2.088, 4.176, 4.531], [-2.088, 8.351, 4.531], [-2.063, 10.449, 5.886], [-6.262, 6.274, 5.922], [-6.262, 10.423, 5.923], [2.05, 6.258, 5.884], [2.054, 10.449, 5.915], [-2.074, 6.241, 5.914], [-4.13, 10.498, 7.458], [-4.162, 6.25, 7.488], [0.01, 6.294, 7.504], [-4.23, 14.532, 7.454], [-0.029, 2.103, 7.479], [-0.03, 10.346, 7.519], [-3.908, 8.407, 8.991], [3.948, 8.292, 8.95], [-4.171, 4.108, 9.041], [0.03, 4.192, 9.064], [-0.153, 8.306, 9.226], [-4.169, 12.515, 9.152], [-6.258, 8.363, 9.844], [-2.067, 4.336, 10.333], [-2.119, 8.015, 10.663], [-2.106, 12.44, 10.537], [1.949, 8.223, 10.568], [-6.23, 12.503, 10.561], [-5.966, 6.395, 11.156], [1.993, 10.519, 11.288], [-6.375, 10.197, 11.35], [-0.87, 5.637, 12.692], [-1.82, 8.863, 12.995], [-0.12, 2.082, 13.15], [-3.787, 15.223, 12.951], [-2.746, 12.103, 13.009], [-4.441, 6.301, 13.353], [1.483, 7.747, 13.073], [2.361, 4.62, 13.069], [0.649, 11.215, 13.501], [-5.14, 9.587, 13.599], [-0.42, 7.349, 14.686], [-2.54, 5.109, 14.629], [0.39, 4.241, 14.601], [-1.652, 10.725, 14.708], [-3.337, 8.146, 14.807], [-7.451, 8.631, 14.765], [-4.566, 11.856, 14.736], [-2.432, 13.952, 14.771], [2.181, 9.4, 14.786], [2.805, 6.449, 14.805], [-0.589, 12.659, 15.848], [-6.593, 10.84, 15.805], [0.82, 5.931, 16.22], [0.038, 9.408, 15.915], [-5.632, 7.528, 15.97], [-1.512, 3.276, 15.997], [-3.26, 10.149, 16.45], [-2.276, 6.769, 16.57], [3.438, 8.337, 16.641], [-4.014, 13.427, 16.57], [0.509, 3.856, 17.544], [-1.029, 10.847, 17.588], [-0.151, 7.644, 17.633], [-6.92, 9.128, 17.597], [-3.009, 4.605, 17.543], [-1.74, 13.962, 17.616], [-4.983, 11.411, 17.635], [1.814, 9.912, 17.645], [2.613, 6.307, 17.712], [-4.063, 8.13, 17.682], [-3.479, 15.368, 18.698], [-0.237, 1.983, 18.872], [-0.974, 5.48, 18.685], [-1.92, 8.855, 18.777], [-2.835, 12.054, 18.736], [2.189, 4.482, 19.37], [1.533, 7.941, 19.408], [0.582, 11.276, 19.373], [-4.312, 6.242, 19.358], [-5.286, 9.583, 19.382], [-2.366, 13.887, 20.426], [-7.428, 8.806, 20.469], [0.059, 3.918, 20.446], [-0.689, 7.247, 20.426], [-1.609, 10.687, 20.471], [3.186, 6.468, 20.484], [2.274, 9.957, 20.552], [-2.637, 4.888, 20.455], [-3.523, 8.316, 20.511], [-4.429, 11.588, 20.527], [-5.654, 7.537, 21.576], [-6.609, 10.88, 21.604], [1.015, 5.895, 21.561], [0.069, 9.274, 21.611], [-0.622, 12.655, 21.56], [-3.967, 13.423, 22.208], [3.457, 8.345, 22.235], [-1.559, 3.414, 22.295], [-2.299, 6.769, 22.164], [-3.234, 10.119, 22.295], [-1.842, 14.091, 23.325], [-6.837, 9.013, 23.31], [0.614, 4.096, 23.319], [-0.11, 7.329, 23.297], [-1.025, 10.885, 23.278], [2.622, 6.299, 23.384], [1.757, 9.697, 23.355], [-3.248, 4.849, 23.354], [-4.02, 8.007, 23.335], [-4.98, 11.506, 23.37], [-3.607, 15.374, 24.45], [-0.196, 2.044, 24.394], [-1.092, 5.378, 24.436], [-1.809, 8.758, 24.33], [-2.774, 12.132, 24.455], [2.189, 4.537, 25.126], [1.536, 7.842, 25.104], [0.629, 11.287, 25.004], [-4.431, 6.256, 25.116], [-5.186, 9.608, 25.035]]}}], "notes_on_the_results": {"notes": ["at electron barriers under 0.19 eV the Fermi level is inside r²SCAN's own conduction band, whose electrons may hold the barrier up", "at hole barriers under −0.03 eV the Fermi level is inside r²SCAN's own valence band, whose holes may hold the barrier up", "the search could add or remove atoms at the chemical potentials given, as if from a reservoir, and the interface energy includes what that gained; had the two crystals been their only source, with pure elements left over or the alloy's proportions shifted, the same cells would give 1.13 J/m², or less if those elements reacted in turn", "the learned potential has this contact's own cell up to 4% from r²SCAN's, so its choice of cells, and the strain energy that the interface energy rests on, are less sure", "along (001) this ordered alloy is a stack of pure planes, and the search tried only three of each face's four endings, so which parent compound's layer meets the contact, and a surplus of up to a plane, may come from that limit or from only a slight preference"]}, "run_times": ["structure search with the learned potential PET-MAD, 5 runs (152 to 219 atoms): 783 to 1,350 s each on 16 vCPUs (AMD EPYC).", "r²SCAN relaxation in our DFT code, 2 runs (152 to 157 atoms): 206 to 482 s each on 16 vCPUs (AMD EPYC, Intel Xeon).", "r²SCAN single point in our DFT code (152 atoms): 545 s on 60 vCPUs (AMD EPYC).", "r²SCAN single point in our DFT code, 2 runs (157 to 219 atoms): 172 to 238 s each on 60 vCPUs (AMD EPYC, Intel Xeon).", "r²SCAN relaxation in our DFT code (219 atoms): 777 s on 60 vCPUs (Intel Xeon)."]}